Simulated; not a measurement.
{"formula": "Zn2MoO4(TeO3)", "space_group": "P2_1", "property": "point defect", "of": {"defect": "Zn vacancy", "site": ["Zn", "2a", 0.0233, 0, 0.2616]}, "method": {"name": "r²SCAN supercell at one k-point, searched from several starting structures in PBEsol, corrected for its size, and set against HSE06's band edges", "program": "VASP 6.6.1, with our DFT code for the band edges and the permittivity, and pydefect 0.10.1 for the correction"}, "notes": ["Each charge's spin was chosen at a k-point that splits degenerate levels, and in PBEsol unless another came close there, so a higher one may be the true one. Only the nearest neighbours are listed, so longer bonds may be left out.", "The remaining notes are on the crystal's structure and ground state.", "In a wide-gap oxide of Ti, V, Nb, Ta, Mo or W, the gap in r²SCAN is typically 0 to 15% below the measured edge of absorption, by our tests."], "caution": "Some of these results are doubtful; see the notes after them.", "structure": {"cell": {"a": 5.163, "b": 8.43, "c": 7.267, "beta": 99.53}, "sites": [["Zn", "2a", 0.0233, 0, 0.2616], ["Zn", "2a", 0.4476, 0.176, 0.9859], ["Mo", "2a", 0.4227, 0.67, 0.4832], ["Te", "2a", 0.0141, 0.8886, 0.8574], ["O", "2a", 0.1882, 0.346, 0.954], ["O", "2a", 0.2057, 0.6972, 0.8689], ["O", "2a", 0.2212, 0.5204, 0.5522], ["O", "2a", 0.2454, 0.8484, 0.4473], ["O", "2a", 0.2522, 0.9891, 0.0487], ["O", "2a", 0.2872, 0.1935, 0.3453], ["O", "2a", 0.4966, 0.1096, 0.7337]], "relaxed_in": "r²SCAN", "starting_structure": "a measured one from the Crystallography Open Database"}, "values": {"stable_charges": null, "transition_levels": null, "formation_energy_with_fermi_level_at_valence_band_top_eV": null, "formation_energy_with_fermi_level_in_mid_gap_eV": null}, "ground_state": {"method": "r²SCAN", "program": "our DFT code", "energy_above_hull_meV_per_atom": 0, "magnetic_order": "none"}, "notes_on_the_results": {"notes": ["Charges from +4 to −2 were calculated, in a supercell of 66 atoms whose images lie 9.6 Å apart. There, at one mean-value k-point, away from Γ, VASP relaxed 71 defect structures with PBEsol, and then, with r²SCAN, the best at each charge that the defect held. A relaxation stops, often at its first step in the second functional, once it is predicted to gain under 4 meV more in the first or 8 meV in the second, and that gain is counted. One that runs out of steps may have up to 50 meV left. The size correction (after Kumagai and Oba) uses a static permittivity of 9.0 to 11.9 by axis. Of two sites it is on the one that is lowest at a charge of −2, by 0.41 eV in PBEsol. Its other charges were started only there, and on another site its levels may differ.", "The band edges are HSE06's, by our DFT code, 4.8 eV apart. Aligned by the mean electrostatic potential, HSE06's valence-band top lies 0.64 eV below r²SCAN's, and its conduction-band bottom 0.35 eV above r²SCAN's, whose gap is 3.81 eV with the supercell's settings. These values leave out spin–orbit coupling, which hardly changes the ground state's gap. Unless it is said below, a deep level stays put while those edges move, so its depth changes by that edge's shift.", "The defect's levels aren't settled, since at a charge of +4, +2 and 0 the whole cell rearranged. Started from the same rearrangement, the perfect supercell gains nothing that matters in PBEsol, so the rearrangement is the defect's own, and reaches too far for this cell.", "The study goes on without counting those runs of the defect, so none of the numbers below is settled. As the Fermi level rises through the gap, the defect's charge goes from +4 to +2, then −1, then −2. (+4/+2) isn't settled: at a charge of +3, a further electron may well be held like the one before it, but this method can't show by how much. Whatever that state's energy, the charges +4 and +2 cross 0.26 eV above the valence-band top and 4.54 eV below the conduction-band bottom. The charge of +2 may not be stable at all, since the state at a charge of +3 may lie lower. (+2/−1) lies 1.62 eV above the valence-band top and 3.18 eV below the conduction-band bottom. It takes more than one electron at once (negative U), and there the charge +1 lies 0.70 eV higher and 0 lies 0.60 eV higher. (−1/−2) lies 1.63 eV above the valence-band top and 3.17 eV below the conduction-band bottom: its hole traps itself on a pair of O that were 2.80 Å apart. That comes from the closed shell's own orbital, counted from the band edge, which avoids the self-interaction that spreads such a carrier. This level moves with that edge, so HSE06's shift is no part of its depth.", "At a charge of −2, its 6 nearest O (at first 2.01 to 2.18 Å away) move by up to 0.4 Å outwards. At a charge of +2, with two unpaired electrons and 98% of the atoms' spin on two O, one Te atom nearby moves 1.2 Å away from the site, and then has 4 O at 1.93 to 2.26 Å, and two O have formed a bond of 1.22 Å. At a charge of +4, with two unpaired electrons and 98% of the atoms' spin on two O, one O atom nearby moves 1.5 Å, and then has 1 O at 1.22 Å, while one other O atom moves 1.0 Å, and 4 atoms have between them formed 2 O–O bonds of 1.22 to 1.48 Å. At a charge of −1 the defect has the trapped hole. It is shared by two O, which close from 2.80 to 2.45 Å and hold 46% and 40% of its orbital. Another bond of 2.51 Å, between one O and one Te, shortens by 0.28 Å.", "Formation energy, not settled: 2.00 eV with the Fermi level in mid-gap (−0.20 eV at the valence-band top and −2.80 eV at the conduction-band bottom), under the conditions of growth that favour the defect most, with a chemical potential, counted from the element at 0 K, of −2.47 eV for Zn, in equilibrium with O₂ gas at 1000 K and 1 bar, solid ZnMoO₄ from the Materials Project and solid Zn₂Te₃O₈ from the Materials Project. Under the conditions that favour it least, it costs 0.93 eV more. Where the energy is below zero, the defect would form until it had moved the Fermi level.", "At a charge of −1 the defect can capture an electron from the conduction-band bottom, which frees 3.17 eV. Its luminescence isn't settled, since its levels aren't, so these numbers are only for information. The atoms then move, by 4.1 amu^½ Å in mass-weighted distance, and give 1.28 eV to phonons, so the emission peaks at 1.89 eV. Of that relaxation, 0.33 eV is the correction for the cell's size, mostly for the ions' polarisation beyond it. The motion and its forces are only those within the cell. By the forces that set off that motion, the phonons' mean energy is 45 meV, and so the Huang–Rhys factor is 28. That makes the band 0.57 eV wide at half its height in the cold, and 0.67 eV at 300 K. The two states' parabolas cross 0.70 eV up, which is the classical barrier to capture without light. Any error in HSE06's gap passes into these energies.", "At a charge of +4, +2 and 0 at least one starting structure didn't settle, or rearranged the whole cell, and is left out. At a charge of 0 or above, the vacancy's holes can bond the anions around it in many ways. So further starting structures brought those anions together, or moved one towards the empty site. The most promising new structures, if any, were also relaxed in r²SCAN, and count where it finds them clearly lower. A still lower one isn't ruled out.", "These further numbers aren't settled. States at a charge of +4, +2 and 0 aren't counted, since the whole cell rearranged. A state at a charge of +3 isn't counted, since this method can't put a further, loosely held hole on the same footing as the trapped first one. If they are counted, then by r²SCAN's own states, at +4, +3, +2, +1, 0, −1 and −2, without the trapped one, (+4/+2) lies 1.10 eV above the valence-band top, (+2/0) lies 1.53 eV above the valence-band top, the metastable (+4/+3) lies 1.53 eV above the valence-band top, (0/−2) lies 1.71 eV above the valence-band top and the uncounted state at a charge of +2 misses being stable by 0.01 eV."], "on_the_method": {"known_error": "This sort of defect wasn't checked systematically, but donors' levels deeper than 0.1 eV were 0.4 eV from measured ones on average, and anion vacancies' 0.6 eV; formation energies were 0.5 eV off for Schottky and Frenkel pairs, nearly all in halides, and a like calculation of neutral oxygen vacancies was 0.8 eV off."}}, "run_times": {"this_property": ["Our DFT code, r²SCAN single point (22 atoms, 36 k-points): 15 s on 4 vCPUs (AMD EPYC).", "Our DFT code, HSE06 single point with band energies (22 atoms, 20 k-points, bands at 1 k-point): 78 s on 16 vCPUs (AMD EPYC).", "Our DFT code, r²SCAN single point with band energies (22 atoms, 72 k-points, bands at 4 k-points): 12 s on 16 vCPUs (AMD EPYC).", "Our DFT code, r²SCAN DFPT Γ-point phonons, permittivity and Born charges with their ground state (22 atoms, 36 k-points, further k-points of its own for the field's response): 92 s on 16 vCPUs (AMD EPYC).", "pydefect, finite-size charge corrections, 71 runs: 2 to 5 s each on 4 vCPUs, summing to 3.0 min.", "Its runs, timed or not, include those on the perfect crystal, and any on an element, but not those behind its hull of competing phases."]}}